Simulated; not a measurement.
{"formula": "NaF", "space_group": "Fm-3m", "property": "the optical frequencies, with the atoms that move in each", "method": {"name": "lattice dynamics at Γ, starting from the crystal as relaxed in RPBE", "program": "our DFT code", "run_in": "RPBE", "as_run": ["Our DFT code calculated the vibrations at Γ by perturbation theory in RPBE, for the relaxed crystal."], "in_general": "The harmonic frequencies at the zone centre of the primitive cell are calculated in the ground state's own method and magnetic order, for a metal or an insulator. They leave out the longitudinal shift, anharmonicity and the rest of the zone, so they can't show that a crystal is stable. Against 15 or more crystals' measurements, r²SCAN's and HSE06's highest frequency was typically 2 or 3% off, more if soft. Our DFT code gives the force constants, or VASP the forces on displaced atoms, from which our own scripts take them. The scripts impose the crystal's symmetry and the acoustic sum rule, and find the modes."}, "notes": ["Our DFT code calculated the vibrations at Γ by perturbation theory in RPBE, for the relaxed crystal."], "values": {"lowest_optical_vibration_at_Γ_in_cm⁻¹": 197, "highest_vibration_at_Γ_without_the_longitudinal_shift_in_cm⁻¹": 197}, "structure": {"cell": {"a": 4.819}, "sites": [["Na", "4a", 0, 0, 0], ["F", "4b", 0.5, 0.5, 0.5]], "relaxed_in": "RPBE", "starting_structure": "a measured one from the Crystallography Open Database"}, "notes_on_the_results": {"notes": ["Optical vibrations at Γ in cm⁻¹: 197 (×3). Its kinetic energy is 55% F and 45% Na. In a polar crystal these are the transverse frequencies.", "Each element's frequency in cm⁻¹, if one of its atoms moved in every primitive cell, all in step, with the other atoms held, as a root mean square over sites and directions: Na 132 and F 146. That leaves out the forces between an atom and its own copies, the nearest 3.4 Å away, so an atom that moved alone could be far faster. The root mean square of all the frequencies at Γ, with the three acoustic ones as zero, is 139 cm⁻¹."]}, "run_times": {"this_calculation": ["Our DFT code, RPBE DFPT Γ-point phonons with their ground state (2 atoms, 7×7×7 k-mesh): 1 s on 4 vCPUs (Intel Xeon)."]}}